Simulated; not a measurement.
{"formula": "RbSeO2Cl", "space_group": "P2_1/m", "property": "orbital make-up of the electronic states", "method": {"name": "r²SCAN, with Löwdin's projections of the states", "program": "our DFT code", "known_error": "In our tests on 61 crystals, our DFT code and VASP agreed within 0.05 eV on a centre and 1 point on a share nine times in ten, but another choice of orbitals often changes a share by 10 to 60% of itself, and typically moves a centre by 0.1 eV, or by 0.3 for an early metal's d and 0.7 for a metal's p."}, "notes": ["Our DFT code projects the states on free atoms' orbitals, made orthogonal by Löwdin's method, and our own script averages over energy, so counts and shares are approximate.", "A shell's centre is the mean energy of the middle 80% of its filled states, over all its element's atoms, and its marks are the means around their 10% and 90% points. Its count includes its share of the bonds, so a formally empty shell has one too.", "What a shell has below the lowest energy that is counted, as in the 2s bands of N, O and F, is left out, so its count can be short.", "Energies are from the valence-band top, and states are counted down to −12 eV, or −17 for Rb 4p. A shell may have gaps between its marks, so its centre is a mean and needn't be a level. Weight in a distant band can pull a mark far out, and the centre too.", "The shares of the highest filled and the lowest empty state are means over any states that are degenerate with them. Those within 0.3 eV can differ, since a flatter band nearby can outweigh that state.", "The rest of the states lies in shells that aren't named, such as most elements' outer s, or in no orbital, as between the atoms. Most metals' empty p shells aren't projected on, so their neighbours' counts and shares take in part of that weight.", "These states are calculated without spin–orbit coupling, which would split Rb 4p and Se 4p.", "The remaining notes are on the crystal's structure and ground state.", "The gap in r²SCAN is typically 20 to 30% too narrow, by our tests."], "structure": {"cell": {"a": 5.248, "b": 5.949, "c": 7.841, "beta": 99.43}, "sites": [["Rb", "2e", 0.2047, 0.25, 0.3238], ["Se", "2e", 0.3135, 0.25, 0.8006], ["Cl", "2e", 0.8002, 0.25, 0.8989], ["O", "4f", 0.2857, 0.0285, 0.675]], "relaxed_in": "r²SCAN", "starting_structure": "a calculated one from the Open Quantum Materials Database"}, "values": {"filled_shells": {"Rb 4p": {"electrons_per_atom": 6.0, "centre_eV": -8.67, "lower_mark_eV": -8.7, "upper_mark_eV": -8.6}, "Se 4p": {"electrons_per_atom": 2.3, "centre_eV": -4.56, "lower_mark_eV": -6.3, "upper_mark_eV": -2.6}, "Cl 3p": {"electrons_per_atom": 5.5, "centre_eV": -1.63, "lower_mark_eV": -3.7, "upper_mark_eV": -0.8}, "O 2p": {"electrons_per_atom": 4.8, "centre_eV": -2.31, "lower_mark_eV": -5.2, "upper_mark_eV": -0.8}}, "shares_within_0.3_eV_of_the_valence_band_top_percent": {"O 2p": 40, "Cl 3p": 36, "Se 4p": 11, "the rest": 14}, "shares_within_0.3_eV_of_the_conduction_band_bottom_percent": {"Se 4p": 50, "O 2p": 34, "Cl 3p": 8, "the rest": 8}, "shares_of_the_highest_filled_state_percent": {"Cl 3p": 41, "O 2p": 34, "Se 4p": 11, "the rest": 14}, "shares_of_the_lowest_empty_state_percent": {"Se 4p": 51, "O 2p": 32, "Cl 3p": 7, "the rest": 10}}, "ground_state": {"method": "r²SCAN", "program": "our DFT code", "energy_above_hull_meV_per_atom": 10, "magnetic_order": "none"}, "notes_on_the_results": {"notes": ["The highest energy at which Rb 4p holds most of the states is −8.54 eV, and the next band begins 3.20 eV above that."]}, "run_times": {"this_property": ["Our DFT code, r²SCAN single point with density of states (10 atoms, 100 k-points, 770-point k-mesh for the density of states): 23 s on 16 vCPUs (Intel Xeon)."]}}